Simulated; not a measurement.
{"formula": "BaRh2Si9", "space_group": "C2/c", "property": "point defect", "of": {"defect": "As on Si's site", "site": ["Si", "4e", 0, 0.7504, 0.25]}, "method": {"name": "HSE06 supercell at one k-point, with the atoms held where r²SCAN left them after a search in PBEsol, and corrected for its size", "program": "VASP 6.6.1, with our DFT code for the band gap and the permittivities, and pydefect 0.10.1 for the correction"}, "notes": ["Only the nearest neighbours are listed, so longer bonds may be left out.", "A shallow level's depth isn't the hybrid's own, since the model takes its mass and permittivity from the study in r²SCAN.", "The remaining notes are on the crystal's structure and ground state.", "In an intermetallic compound, boride, carbide or silicide of a transition metal, the gap in r²SCAN can be too wide as well as too narrow."], "caution": "Some of these results are doubtful; see the notes after them.", "values": {"host_band_gap_eV": 0.34, "stable_charges": [1, 0], "further_charges_may_be_stable": true, "transition_levels": [{"charges": "+1/0", "above_valence_band_eV": 0.34, "below_conduction_band_eV": 0.0, "kind": "shallow donor"}]}, "structure": {"cell": {"a": 6.235, "b": 21.366, "c": 6.249, "beta": 90.36}, "sites": [["Ba", "4e", 0, 0.1869, 0.25], ["Rh", "4e", 0, 0.569, 0.25], ["Rh", "4e", 0, 0.9318, 0.25], ["Si", "4e", 0, 0.7504, 0.25], ["Si", "8f", 0.0006, 0.3402, 0.5248], ["Si", "8f", 0.1264, 0.0435, 0.1113], ["Si", "8f", 0.128, 0.4555, 0.3889], ["Si", "8f", 0.2267, 0.159, 0.7528]], "relaxed_in": "r²SCAN", "starting_structure": "a calculated one from the Materials Project"}, "ground_state": {"method": "r²SCAN", "program": "our DFT code", "energy_above_hull_meV_per_atom": 11, "magnetic_order": "none"}, "notes_on_the_results": {"notes": ["Charges from +1 to −1 were calculated, in a supercell of 96 atoms whose images lie 12.5 Å apart. There, at one mean-value k-point, away from Γ, VASP relaxed eleven defect structures with PBEsol, and then, with r²SCAN, the best at each charge that the defect held. A relaxation stops, often at its first step in the second functional, once it is predicted to gain under 4 meV more in the first or 8 meV in the second, and that gain is counted. One that runs out of steps may have up to 50 meV left. The size correction (after Kumagai and Oba) uses a static permittivity of 30 to 45 by axis, from our DFT code's perturbation theory with r²SCAN. That functional gives this crystal a direct gap of only 0.30 eV, so the permittivity is a rough one, from a coarse k-mesh that avoids the points of high symmetry. Of three sites it is on the one that is lowest at a charge of +1, by 0.53 and 0.62 eV in PBEsol. Its other charges were started only there, and on another site its levels may differ. Of the five sites that Si has, only three were calculated.", "VASP then ran HSE06 on two of the defect's structures and on the perfect cell, with the atoms held. Those are the states that were stable in r²SCAN or might become so, and the hybrid hasn't tested any other charge. The valence-band top is the perfect cell's highest level, moved by r²SCAN's step from its k-point to the true top, and the gap of 0.3 eV is HSE06's by our DFT code.", "As the Fermi level rises through the gap, the defect's charge goes from +1 to 0. (+1/0) is shallow: no deeper state of its electron was found, and a hydrogen-like model with a calculated band mass of 0.64 free-electron masses binds it by under 0.01 eV. No negative state was found to be stable in the gap.", "Counting from the valence-band top, the study from r²SCAN's energies, in the same gap, has (+1/0) shallow, under 0.01 eV from the conduction-band bottom by a hydrogen-like model.", "At a charge of +1, it has 4 Si at 2.50 Å, where Si had 4 Si at 2.39 Å.", "In HSE06 some of the charge is in a band at a charge of 0, so that state is left out.", "This method can miss carriers that trap themselves on low-spin Co in its oxides, so it may miss one on Rh here, and a shallow level may in truth be deep. At a charge of −1 the extra electrons spread widely from each of the search's usual starting structures that settled in PBEsol, whose conduction band lies too low. So three distorted starting structures were relaxed again at a k-point where that band lies 0.21 eV higher. None gave a settled structure with those electrons localised in the gap. A DX centre isn't ruled out.", "These further numbers aren't settled. A state at a charge of 0 isn't counted, since some of the charge is in a band. If it is counted, then by HSE06's own states, at +1 and 0, (+1/0) lies 0.16 eV inside the conduction band. The energy of so spread an electron depends on the cell. At its one k-point, the perfect crystal's lowest empty level lies 0.32 eV above the conduction-band bottom, and the electron gains up to 0.08 eV by exchange with itself."], "on_the_method": {"known_error": "Twenty donors' levels were 0.13 eV from measured ones on average, but the eight deeper than 0.1 eV were 0.3 off and the worst 1.2."}}, "run_times": {"this_property": ["Our DFT code, r²SCAN single point (24 atoms, 24 k-points): 6 s on 4 vCPUs (AMD EPYC 9R45).", "Our DFT code, HSE06 single point with band energies, 3 runs (24 atoms, 36 k-points): from 2.4 min (bands at 5 k-points) to 3.9 min (bands at 10 k-points) on 32 vCPUs, summing to 8.8 min.", "Our DFT code, r²SCAN single point with band energies (24 atoms, 48 k-points, bands at 4 k-points): 24 s on 4 vCPUs (Intel Xeon Platinum 8375C).", "Our DFT code, r²SCAN DFPT permittivity and Born charges with their ground state (24 atoms, 36 k-points): 35 min on 4 vCPUs (Intel Xeon).", "Our DFT code, r²SCAN DFPT Γ-point phonons with their ground state (24 atoms, 36 k-points): 3.8 min on one H100 GPU.", "pydefect, finite-size charge corrections, 11 runs: 2 to 3 s each on 4 vCPUs, summing to 29 s.", "Its runs, timed or not, include those on the perfect crystal, and the semilocal search for the defect's structures."]}}